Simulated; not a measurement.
{"series": "Reduction of Ti(IV) with n × chloride, at a net charge of +2, to Ti(III), with no proton", "what_changes": "the number of ligands, n", "about": "These values are gathered from the members' own records, and the series may have further members that aren't given here. A pair of members is compared in the methods that have both. The methods disagree on it if two put it in opposite orders, each by more than any stated margin, and it's otherwise too close to tell if one is within that margin. Signs are counted likewise. A percentage is null where the mean size is within the margin. Agreement between methods doesn't show that they're right.", "quantities": [{"quantity": "standard potential against the hydrogen electrode, in V, with 12 outer waters", "methods_and_checks": ["Single points in def2-TZVPD and SMD water, with any CCSD(T) in a local approximation (DLPNO) and near its basis limit, on B3LYP-D4's structures and vibrations of the lowest forms that a learned potential proposed, at 25 °C. Any CCSD(T) has ωB97M-V's outer waters. All methods share their arrangements, which scatter by about 6 kJ/mol a solute, so small differences between members may be chance. Against 76 potentials that were measured, or follow from measured constants, ωB97M-V's values with 12 outer waters were 0.20 V off on average (34% of their mean size), with a mean error of +0.12. The other methods' average misses were: PBE0-D3(BJ) 0.19, r²SCAN-D4 0.31, CCSD(T) 0.08 (on 12). Between like-charged cases that differ only in the ion or the ligand, the 104 changes were off by 35% of their measured mean size, and 96% of the 83 of 0.2 V or more had the right sign. Within one oxidation state, the 46 changes were off by 14% of their measured mean size, and 100% of the 35 of 0.2 V or more had the right sign. The check of ωB97M-V, whose marks were 0.3 V, 50% and 85%, was passed."], "members": [{"member": "n = 1", "note": "[TiCl(OH)(H₂O)₄]²⁺ + e⁻ ⇌ [TiCl(OH)(H₂O)₄]⁺.", "ωB97M-V": 0.39, "PBE0-D3(BJ)": 0.2, "r²SCAN-D4": -0.36}, {"member": "n = 2", "note": "[TiCl₂(H₂O)₄]²⁺ + e⁻ ⇌ [TiCl₂(H₂O)₄]⁺.", "ωB97M-V": 1.08, "PBE0-D3(BJ)": 0.84, "r²SCAN-D4": 0.26}], "agreement": {"margin": 0.05, "all methods": {"on_each_member's_sign": {"agree": 1, "disagree": 1}, "on_each_pair's_order": {"agree": 1, "disagree": 0}}, "PBE0-D3(BJ) against ωB97M-V": {"on_each_member's_sign": {"agree": 2, "disagree": 0}, "on_each_pair's_order": {"agree": 1, "disagree": 0}, "mean_difference": -0.215, "mean_absolute_difference_as_percent_of_the_mean_size": 29.3, "mean_absolute_difference_in_changes_between_members_as_percent_of_their_mean_size": 7.2}, "r²SCAN-D4 against ωB97M-V": {"on_each_member's_sign": {"agree": 1, "disagree": 1}, "on_each_pair's_order": {"agree": 1, "disagree": 0}, "mean_difference": -0.785, "mean_absolute_difference_as_percent_of_the_mean_size": 106.8, "mean_absolute_difference_in_changes_between_members_as_percent_of_their_mean_size": 10.1}}}, {"quantity": "standard potential against the hydrogen electrode, in V, with no outer waters", "methods_and_checks": ["Single points in def2-TZVPD and SMD water, with any CCSD(T) in a local approximation (DLPNO) and near its basis limit, on B3LYP-D4's structures and vibrations of the lowest forms that a learned potential proposed, at 25 °C. Each species' form was chosen by ωB97M-V, allowing for outer waters, and so needn't be its lowest without them, or in another method. Against 76 potentials that were measured, or follow from measured constants, ωB97M-V's values with no outer waters were 0.47 V off on average (83% of their mean size), with a mean error of +0.43. The other methods' average misses were: PBE0-D3(BJ) 0.36, r²SCAN-D4 0.27, LC-ωPBE-D3(BJ) 0.44, CCSD(T) 0.29 (on 12). Between like-charged cases that differ only in the ion or the ligand, the 104 changes were off by 29% of their measured mean size, and 99% of the 83 of 0.2 V or more had the right sign. Within one oxidation state, the 46 changes were off by 18% of their measured mean size, and 100% of the 35 of 0.2 V or more had the right sign. The check of ωB97M-V, whose marks were 0.3 V, 50% and 85%, was missed."], "members": [{"member": "n = 1", "note": "[TiCl(OH)(H₂O)₄]²⁺ + e⁻ ⇌ [TiCl(OH)(H₂O)₄]⁺.", "ωB97M-V": 1.06, "PBE0-D3(BJ)": 0.74, "r²SCAN-D4": 0.29, "LC-ωPBE-D3(BJ)": 0.99}, {"member": "n = 2", "note": "[TiCl₂(H₂O)₄]²⁺ + e⁻ ⇌ [TiCl₂(H₂O)₄]⁺.", "ωB97M-V": 1.66, "PBE0-D3(BJ)": 1.28, "r²SCAN-D4": 0.78, "LC-ωPBE-D3(BJ)": 1.65}], "agreement": {"margin": 0.05, "all methods": {"on_each_member's_sign": {"agree": 2, "disagree": 0}, "on_each_pair's_order": {"agree": 1, "disagree": 0}}, "PBE0-D3(BJ) against ωB97M-V": {"on_each_member's_sign": {"agree": 2, "disagree": 0}, "on_each_pair's_order": {"agree": 1, "disagree": 0}, "mean_difference": -0.35, "mean_absolute_difference_as_percent_of_the_mean_size": 25.7, "mean_absolute_difference_in_changes_between_members_as_percent_of_their_mean_size": 10.0}, "r²SCAN-D4 against ωB97M-V": {"on_each_member's_sign": {"agree": 2, "disagree": 0}, "on_each_pair's_order": {"agree": 1, "disagree": 0}, "mean_difference": -0.825, "mean_absolute_difference_as_percent_of_the_mean_size": 60.7, "mean_absolute_difference_in_changes_between_members_as_percent_of_their_mean_size": 18.3}, "LC-ωPBE-D3(BJ) against ωB97M-V": {"on_each_member's_sign": {"agree": 2, "disagree": 0}, "on_each_pair's_order": {"agree": 1, "disagree": 0}, "mean_difference": -0.04, "mean_absolute_difference_as_percent_of_the_mean_size": 2.9, "mean_absolute_difference_in_changes_between_members_as_percent_of_their_mean_size": 10.0}}}]}